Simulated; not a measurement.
{"formula": "Ca3CePu2N6", "space_group": "C2/m", "property": "band gap", "method": {"name": "HSE06, without phonons or spin–orbit coupling", "program": "dft", "known_error": "We have no test on such magnets, and in our tests on four magnetic dioxides of actinides HSE06 missed the measured gap by 0.3 eV on average."}, "notes": ["Spin–orbit coupling, which is left out, splits a partly filled f shell, and may change this gap markedly.", "Coordinates of k are in the reciprocal axes of the conventional cell.", "The remaining notes are on the crystal's structure and ground state.", "A partly filled 5f shell has several states in r²SCAN, and a calculation can end in one that is up to 0.1 eV per atom above the lowest, with another gap and another ranking of the magnetic orders.", "r²SCAN puts the filled 5f levels of plutonium too high and the empty ones too low, so the real gap may be much wider than r²SCAN's.", "r²SCAN can choose the wrong magnetic order, or give one to a crystal that really has none."], "caution": "The crystal's structure or ground state is in some doubt; see the notes after the results.", "values": {"band_gap_eV": 1.34, "gap_type": "direct", "valence_top_at": "zone-boundary point k = (0.5, 0.5, 0)", "conduction_bottom_at": "zone-boundary point k = (0.5, 0.5, 0)", "least_direct_gap_eV": 1.34, "band_gap_with_spin_orbit_eV": null}, "structure": {"cell": {"a": 15.327, "b": 3.519, "c": 6.979, "beta": 102.68}, "sites": [["Ca", "2a", 0, 0, 0], ["Ca", "4i", 0.3336, 0, 0.6666], ["Ce", "2c", 0, 0, 0.5], ["Pu", "4i", 0.3331, 0, 0.1657], ["N", "4i", 0.1632, 0, 0.6056], ["N", "4i", 0.1728, 0, 0.063], ["N", "4i", 0.4935, 0, 0.2632]], "relaxed_in": "r²SCAN", "starting_structure": "a calculated one from the Alexandria database"}, "ground_state": {"method": "r²SCAN", "program": "dft", "energy_above_hull_meV_per_atom": 0, "band_gap_eV": 0.43, "band_gap_with_spin_orbit_eV": 0.38, "magnetic_order": "ferromagnetic"}, "notes_on_the_results": {"notes": ["Both edges belong to the majority spin.", "HSE06 with spin–orbit coupling isn't set up here for magnets. The change that the coupling makes in r²SCAN would leave a gap of 1.30 eV, but what it does to this partly filled shell there needn't hold in HSE06.", "The remaining notes are on the crystal's structure and ground state.", "The ground state's moments on plutonium are the spins alone, without the orbital moments that spin–orbit coupling brings. The real moments on plutonium, and their order, may be quite different, or they may vanish."]}, "run_times": {"this_property": ["HSE06 single point with band energies, 2 runs (12 atoms, 36 k-points, bands at 8 k-points, spin-polarised): 5.3 to 6.4 min each on 16 vCPUs (Intel Xeon).", "PBEsol+U single point, 2 runs (12 atoms, 15 k-points, spin-polarised): 23 to 26 s each on 4 vCPUs (Intel Xeon).", "PBEsol+U search for the lowest filling of the orbitals (12 atoms, 15 k-points, spin-polarised, light settings): 66 s on 4 vCPUs (Intel Xeon).", "Together these used 3.2 vCPU-hours."]}}